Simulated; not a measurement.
{"formula": "BaAlRuO6", "space_group": "P312", "property": "piezoelectric response", "method": {"name": "r²SCAN, from the Berry phases and stresses of strained cells, the Born charges and the vibrations at Γ, at 0 K, with those charges from Berry phases, and with the electronic permittivity in HSE06, in its magnetic order and averaged over that order's domains", "program": "dft", "known_error": "In our tests of r²SCAN on three crystals like wurtzite, d₃₃ was 2 to 20% from the measured one, and a soft crystal's coefficients, or those whose electrons' and atoms' parts largely cancel, can be much further off; none of those tests was on a magnet."}, "notes": ["Perturbation theory here doesn't take r²SCAN with spin, so the electronic permittivity, on which k² and g rest in part, is HSE06's. In our tests HSE06's electronic permittivity was 5% below the measured one in MnO, and 7 to 25% below PBEsol+U's in four oxides.", "The coefficients are the independent ones of one structural domain, in Voigt's notation, with x along a and y in the plane of a and b. e is for a held strain, and d for a free crystal. Both change sign in the inverted crystal.", "The remaining notes are on the crystal's structure and ground state.", "r²SCAN can choose the wrong magnetic order, or give one to a crystal that really has none."], "caution": "The crystal's structure or ground state is in some doubt; see the notes after the results.", "structure": {"cell": {"a": 5.073, "c": 5.644}, "sites": [["Ba", "1a", 0, 0, 0], ["Al", "1d", "1/3", "2/3", 0.5], ["Ru", "1f", "2/3", "1/3", 0.5], ["O", "6l", 0.411, 0.0017, 0.6932]], "relaxed_in": "r²SCAN", "starting_structure": "a calculated one from the Alexandria database"}, "values": {"largest_longitudinal_e_C_per_m2": 0.22, "largest_longitudinal_d_pC_per_N": 1.9, "largest_shear_d_pC_per_N": 4.0, "size_of_hydrostatic_d_pC_per_N": 0.0, "largest_longitudinal_g_mV_m_per_N": 13.9, "largest_thickness_coupling_k2_percent": 0.2, "largest_shear_thickness_coupling_k2_percent": 0.8, "largest_clamped_film_e31f_C_per_m2": 0.38, "largest_harvesting_figure_GPa": 1.1, "e_C_per_m2": {"e14": -0.13, "e22": 0.22}, "d_pC_per_N": {"d14": -2.0, "d22": 1.9}, "elastic_constants_GPa": {"C11": 207, "C12": 107, "C13": 46.9, "C33": 99.9, "C44": 29.8, "C15": -18.6}}, "ground_state": {"method": "r²SCAN", "program": "dft", "energy_above_hull_meV_per_atom": 95, "magnetic_order": "antiferromagnetic"}, "notes_on_the_results": {"notes": ["The longitudinal e is largest in size along the lattice's [1 −1 0], at +0.22 C/m². Of that, +0.28 comes from the electrons with the atoms held, and −0.06 from the atoms' shifts, to which the vibration at 576 cm⁻¹ (89% O, by kinetic energy) gives −0.25.", "A plate's most nearly longitudinal thickness vibration has a coupling k² of up to 0.2%, with the plate's normal along the lattice's [1 −1 0]. Along it, the static permittivity with the cell held is 15.0, and the stiffness against stretching is 207 GPa. A shear thickness vibration's k² is up to 0.8%, with the normal along (x, y, z) = (0.99, 0.00, 0.14). Its motion is along (x, y, z) = (0.00, 1.00, 0.00), with an e of 0.24 C/m² in size and a stiffness at zero field of 54.9 GPa. The static permittivity along that normal is 14.9.", "In a film that its substrate holds in the plane, the transverse coefficient e₃₁,f, which is the charge on its faces for a stretch in the plane, is up to 0.38 C/m² in size, with the film's normal along the lattice's [1 −1 0]. With that normal, e₃₁,f is −0.38 C/m² for a stretch along (x, y, z) = (0.47, 0.82, 0.32), against −0.01 for one across that. Of the −0.38, −0.45 comes from the electrons with the atoms held, and +0.07 from the atoms' shifts, to which the vibration at 576 cm⁻¹ (89% O, by kinetic energy) gives +0.20. The harvesting figure e₃₁,f²/ε is up to 1.1 GPa, with the normal along the lattice's [1 −1 0], where the film's relative permittivity is 15.0.", "In size, the largest longitudinal d is 1.9 pC/N, along the lattice's [1 −1 0]. The largest voltage coefficient g of a plate with electrodes on its faces, which is d over the free crystal's permittivity, both along its normal, is 13.9 mV m/N, along the lattice's [1 −1 0]. The largest shear coefficient of any cut is 4.0 pC/N in size, with the field along (x, y, z) = (0.97, 0.00, 0.25), and the shear in a plane that contains the field. The crystal isn't polar, so an equal pressure on all sides gives no polarisation.", "For comparison, the crystal was relaxed again and calculated wholly in PBEsol, with a U of 3.5 eV on Ru. Its volume there is 1.3% smaller. Its gap on the k-mesh is then 0.61 eV. That gives a largest longitudinal e of 0.17 C/m² and d of 1.3 pC/N. That relaxation, and any run in PBEsol with phonons or Berry phases, count in this record's times, but not in its values.", "The remaining notes are on the crystal's structure and ground state.", "Without a U, the gap in r²SCAN of a compound with moments on an open d shell can be several times too narrow.", "The ground state leaves out spin–orbit coupling, which is strong on Ru, and can change or remove the moments, and with them the order and any gap."]}, "run_times": {"this_property": ["r²SCAN finite-difference Γ-point phonons with their ground state (18 atoms, 144 k-points, spin-polarised): 10 min on 16 vCPUs (Intel Xeon).", "r²SCAN single point with Berry-phase polarisation, 37 runs (18 atoms, spin-polarised): from 58 s to 3.8 min (both of those: 9×9×9 k-mesh) on 16 vCPUs (Intel Xeon), summing to 83 min.", "HSE06 single point (18 atoms, 36 k-points, spin-polarised): 73 s on 16 vCPUs (Intel Xeon).", "HSE06 DFPT permittivity and Born charges with their ground state (18 atoms, 36 k-points, further k-points of its own for the field's response, spin-polarised): 8.4 min on 32 vCPUs (Intel Xeon).", "PBEsol+U single point, 4 runs (18 atoms, spin-polarised): from 20 s (24 k-points, light settings) to 30 s (36 k-points) on 4 vCPUs (Intel Xeon), summing to 98 s.", "PBEsol+U single point, 2 runs (18 atoms, spin-polarised): 41 s (192 k-points) and 47 s (168 k-points) on 16 vCPUs (Intel Xeon).", "PBEsol+U search for the lowest filling of the orbitals, 2 runs (18 atoms, 12 k-points, spin-polarised, light settings): 7 to 11 s each on 4 vCPUs (Intel Xeon).", "PBEsol+U relaxation (18 atoms, 80 k-points, spin-polarised, 6 steps): 30 s on 16 vCPUs (Intel Xeon).", "PBEsol+U single point with band energies, 2 runs (18 atoms, 168 k-points, spin-polarised): 47 s (bands at 27 k-points) and 64 s (bands at 161 k-points) on 16 vCPUs (Intel Xeon).", "PBEsol+U DFPT Γ-point phonons, permittivity and Born charges with their ground state (18 atoms, 168 k-points, further k-points of its own for the field's response, spin-polarised): 5.2 min on 16 vCPUs (Intel Xeon).", "PBEsol+U single point with Berry-phase polarisation, 9 runs (18 atoms, 324 k-points, spin-polarised): 25 to 86 s each on 16 vCPUs (Intel Xeon), summing to 7.6 min.", "Together these used 34 vCPU-hours."]}}